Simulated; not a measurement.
{"formula": "Y4Pt", "space_group": "I4/m", "property": "a calculation that gave no result", "of": {"calculation": "magnetocrystalline anisotropy", "settings": {"functional": "r2SCAN", "self-consistent": false}}, "method": {"name": "magnetocrystalline anisotropy, for the crystal as relaxed in r²SCAN", "program": "dft"}, "notes": ["The remaining notes are on the crystal's structure and ground state.", "r²SCAN can give a metal moments that are too large, or that the real one lacks, and can choose the wrong order."], "structure": {"cell": {"a": 8.889, "c": 3.615}, "sites": [["Y", "8h", 0.242, 0.4274, 0], ["Pt", "2a", 0, 0, 0]], "relaxed_in": "r²SCAN", "starting_structure": "a calculated one from the Alexandria database"}, "ground_state": {"method": "r²SCAN", "program": "dft", "energy_above_hull_meV_per_atom": 75, "magnetic_order": "antiferromagnetic"}, "notes_on_the_results": {"notes": ["The anisotropy is not settled, since the spins' response to spin–orbit coupling could not be solved."]}, "run_times": {"this_calculation": ["r²SCAN single point with force-theorem magnetic anisotropy, stopped by an error, 2 runs (10 atoms, 162 k-points, spin-polarised): 40 s to 2.7 min each on 16 vCPUs."]}}